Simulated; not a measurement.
{"material": "ScRe₂ on AlN(0001)", "family": "contacts to nitride semiconductors", "design": {"semiconductor": "AlN", "face": "(0001)", "contact": "ScRe2"}, "name": "ScRe₂ on AlN(0001)", "semiconductor": "AlN", "semiconductor_face": "(0001)", "contact": "ScRe2", "contact_structure": "relaxed from COD 1522214", "contact_space_group": "P6_3/mmc", "spin": "none, so any magnetic order is left out", "terminating_element": null, "segregated_element": null, "method": "Periodic cells of alternating semiconductor and contact, each with two interfaces and its own orientation of the contact, which takes the strain. The learned potential PET-MAD chose each cell's endings and arrangement. Our DFT code then relaxed all but the semiconductor's middle in r²SCAN (PAW, 480 eV). A barrier joins r²SCAN's Fermi level to the bulk's HSE06 band edges through the electrostatic potential in that middle, with spin–orbit coupling in the valence edge. It is the named face's, and the interface energy is the mean of that face's and the opposite one's. The interface energy is against the bulk semiconductor and the strained contact, whose strain energy is the learned potential's, at the chemical potentials given, which are in the middle of any range that is left free, and against the pure element for any added atoms. That with no reservoir has each cell at the potentials that favour it least, of those that the two crystals allow. A relaxation has settled once its forces are under 0.12 eV/Å and the next step promises under 0.03 eV, or once they are under 0.35 eV/Å and two steps have gained under 0.03 eV.", "check_against_measurements": {"summary": "This method failed its comparison with measurements on such contacts. Against published electron barriers of 13 contacts on GaN and AlN, it was 1.16 eV off (root mean square), though studies of n-type and p-type layers differ by more than that among themselves. Within one study, the difference between two contacts was 1.00 eV off, which is worse than the 0.42 eV of predicting none. AlGaN₂, BN, most compounds and interface energies are unchecked. That comparison came before the search was made to favour stoichiometric faces, and a rerun of most of its cases was still worse than predicting none. The calculated gaps of GaN and AlN are 3.15 and 5.61 eV, against a measured 3.43 (Liu et al., MRS Proceedings) and 6.02 (Physical Review B 82, 075208, 2010). So these values are this method's, and aren't known to be a real contact's.", "properties": {}}, "notes": ["with one cell, the barrier is that of the arrangement found, and another search could give a different one", "on this polar face the barrier is rough, as the potential's slope in the semiconductor's middle is followed in a straight line to the face", "every interface is clean and at 0 K; the search lets the outer 3 to 4 Å of each crystal mix, which for a reactive metal can take up most or all of the contact, as that may be only 11 Å thick", "the search is short and can miss the lowest arrangement, and the barriers have no image lowering or band bending", "the k-mesh is shifted to leave out the zone's centre, so states at a band's very edge aren't sampled; a negative barrier means that the Fermi level lies in the band, and its size is rough", "VASP supplied the band edges' small steps from the k-mesh to the true extrema, and the spin–orbit shift", "in choosing the cells, any more or less N than a stoichiometric face has was priced at whichever end of the semiconductor's range of chemical potentials favours it least", "the search could add or remove outer atoms, so the element that meets the contact needn't be the one that usually ends this face"], "electron_barrier_eV": 2.58, "hole_barrier_eV": 3.02, "hse06_band_gap_eV": 5.61, "interface_energy_J_per_m2": 1.77, "interface_energy_with_no_reservoir_J_per_m2": 2.05, "values_are": "means over the cells", "cells_without_a_result": 0, "barrier_standard_error_eV": 0.27, "barrier_standard_error_is": "from the 0.27 eV by which such a contact's cells usually scatter", "chemical_potentials_against_the_elements_eV": {"Al": -1.63, "N": -1.63, "Sc": -0.59, "Re": -0.3}, "cells": [{"contact_face": "(0001)", "contact_strains_percent": [2.2, 2.2], "area_angstrom2": 25.1, "formula": "Al27N27Re17Sc10", "electron_barrier_eV": 2.58, "hole_barrier_eV": 3.02, "interface_energy_J_per_m2": 1.77, "rough_electron_barrier_at_the_opposite_face_eV": 1.2, "k_mesh": [6, 6, 1], "largest_force_eV_per_angstrom": 0.104, "relaxation_settled": true, "thickest_mixed_layer_angstrom": 0.0, "contact_atoms": 27, "contact_atoms_over_3.6_angstrom_from_the_semiconductors": 21, "structure_from_the_learned_potential": {"lattice_angstrom": [[0.0, 5.38, 0.0], [-4.659, -2.69, 0.0], [-1.558, -0.899, 41.302]], "species": ["Re", "Re", "Re", "Sc", "Re", "Sc", "N", "N", "N", "Al", "Al", "Al", "N", "N", "N", "Al", "Al", "Al", "N", "N", "N", "Al", "Al", "Al", "N", "N", "N", "Al", "Al", "Al", "N", "N", "N", "Al", "Al", "Al", "N", "N", "N", "Al", "Al", "Al", "N", "N", "N", "Al", "Al", "Al", "N", "N", "N", "Al", "Al", "Al", "N", "N", "N", "Al", "Al", "Al", "Sc", "Re", "Sc", "Re", "Re", "Re", "Sc", "Re", "Sc", "Re", "Re", "Re", "Sc", "Re", "Sc", "Re", "Re", "Re", "Sc", "Re", "Sc"], "cartesian_positions_angstrom": [[-0.741, 4.893, -14.135], [-0.751, 2.294, -14.131], [-3.147, 0.893, -14.123], [-3.103, 3.586, -12.465], [-1.562, 0.897, -12.122], [-0.002, 3.585, -11.797], [-1.526, 2.706, -10.35], [-3.135, 0.012, -10.35], [-4.655, 2.654, -10.346], [-4.656, -0.946, -9.655], [-1.594, -0.877, -9.654], [-3.066, 1.817, -9.654], [-4.658, -0.903, -7.799], [-1.559, -0.895, -7.798], [-3.101, 1.796, -7.797], [-1.55, 2.69, -7.159], [-0.001, 5.375, -7.159], [-3.11, 0.001, -7.158], [-3.108, 0.0, -5.289], [-0.001, -0.003, -5.29], [-1.551, 2.69, -5.289], [-0.0, 1.791, -4.663], [-1.554, 4.483, -4.663], [-3.105, 1.793, -4.663], [0.0, 1.793, -2.781], [-1.553, 4.483, -2.781], [-3.106, 1.793, -2.781], [-3.106, 0.0, -2.193], [0.0, 0.0, -2.193], [-1.553, 2.69, -2.193], [-3.106, 0.0, -0.294], [0.0, 0.0, -0.294], [-1.553, 2.69, -0.294], [0.0, 1.793, 0.294], [-1.553, 4.483, 0.294], [-3.106, 1.793, 0.294], [0.0, 1.793, 2.193], [-1.553, 4.483, 2.193], [-3.106, 1.793, 2.193], [-3.106, 0.0, 2.781], [0.0, 0.0, 2.781], [-1.553, 2.69, 2.781], [-3.106, 0.001, 4.696], [0.0, -0.0, 4.684], [-1.552, 2.69, 4.7], [0.002, 1.786, 5.258], [-1.548, 4.488, 5.258], [-3.112, 1.796, 5.258], [-3.118, 1.798, 7.18], [-1.542, -0.886, 7.18], [-4.654, -0.908, 7.18], [-3.105, 0.002, 7.703], [-1.552, 2.692, 7.701], [0.001, 0.002, 7.784], [-1.553, 2.691, 9.597], [-3.105, 0.002, 9.63], [-4.658, 2.691, 9.764], [-0.01, 1.869, 10.231], [-3.037, 1.765, 10.232], [-1.611, 4.439, 10.233], [-4.655, 2.692, 12.266], [-3.107, -0.002, 12.281], [-1.55, 2.688, 12.942], [-3.885, 1.345, 14.564], [-3.88, -1.369, 14.569], [-1.527, 0.0, 14.566], [-1.546, 2.681, 16.124], [-3.099, -0.012, 16.69], [-4.653, 2.68, 17.143], [-2.293, 3.971, 18.766], [-0.065, 2.682, 18.766], [-2.296, 1.39, 18.768], [-4.655, 2.684, 20.373], [-3.101, -0.008, 20.853], [-1.548, 2.685, 21.366], [-3.911, -1.405, 22.958], [-1.487, -0.001, 22.961], [-3.904, 1.392, 22.963], [-1.549, 2.687, 24.578], [-3.103, -0.007, 25.083], [-4.655, 2.688, 25.65]]}, "structure_relaxed_in_r2scan": {"lattice_angstrom": [[0.0, 5.38, 0.0], [-4.659, -2.69, 0.0], [-1.521, -0.956, 41.374]], "species": ["Re", "Re", "Re", "Sc", "Re", "Sc", "N", "N", "N", "Al", "Al", "Al", "N", "N", "N", "Al", "Al", "Al", "N", "N", "N", "Al", "Al", "Al", "N", "N", "N", "Al", "Al", "Al", "N", "N", "N", "Al", "Al", "Al", "N", "N", "N", "Al", "Al", "Al", "N", "N", "N", "Al", "Al", "Al", "N", "N", "N", "Al", "Al", "Al", "N", "N", "N", "Al", "Al", "Al", "Sc", "Re", "Sc", "Re", "Re", "Re", "Sc", "Re", "Sc", "Re", "Re", "Re", "Sc", "Re", "Sc", "Re", "Re", "Re", "Sc", "Re", "Sc"], "cartesian_positions_angstrom": [[-0.782, 4.95, -14.143], [-0.767, 2.315, -14.166], [-3.185, 0.935, -14.172], [-3.1, 3.6, -12.565], [-1.535, 0.82, -12.03], [-0.018, 3.567, -11.809], [-1.527, 2.696, -10.262], [-3.119, 0.025, -10.286], [-4.67, 2.66, -10.27], [-4.648, -0.94, -9.653], [-1.595, -0.889, -9.647], [-3.076, 1.824, -9.65], [-4.654, -0.9, -7.762], [-1.559, -0.894, -7.757], [-3.105, 1.796, -7.76], [-1.551, 2.691, -7.169], [-0.001, 5.378, -7.166], [-3.108, 0.003, -7.164], [-3.109, 0.002, -5.271], [-0.001, -0.002, -5.272], [-1.55, 2.691, -5.273], [-0.0, 1.791, -4.676], [-1.555, 4.484, -4.677], [-3.104, 1.795, -4.676], [0.0, 1.793, -2.781], [-1.553, 4.483, -2.781], [-3.106, 1.793, -2.781], [-3.106, 0.0, -2.193], [0.0, 0.0, -2.193], [-1.553, 2.69, -2.193], [-3.106, 0.0, -0.294], [0.0, 0.0, -0.294], [-1.553, 2.69, -0.294], [0.0, 1.793, 0.294], [-1.553, 4.483, 0.294], [-3.106, 1.793, 0.294], [0.0, 1.793, 2.193], [-1.553, 4.483, 2.193], [-3.106, 1.793, 2.193], [-3.106, 0.0, 2.781], [0.0, 0.0, 2.781], [-1.553, 2.69, 2.781], [-3.105, -0.002, 4.677], [0.001, 0.002, 4.666], [-1.555, 2.69, 4.683], [0.002, 1.786, 5.274], [-1.545, 4.49, 5.274], [-3.116, 1.794, 5.274], [-3.122, 1.796, 7.169], [-1.543, -0.883, 7.169], [-4.652, -0.913, 7.169], [-3.106, 0.0, 7.744], [-1.552, 2.69, 7.723], [0.0, -0.0, 7.829], [-1.553, 2.69, 9.581], [-3.106, 0.0, 9.628], [-4.659, 2.69, 9.772], [-0.016, 1.883, 10.285], [-3.02, 1.762, 10.284], [-1.623, 4.424, 10.284], [-4.66, 2.689, 12.295], [-3.106, 0.0, 12.385], [-1.552, 2.692, 13.048], [-3.901, 1.37, 14.618], [-3.897, -1.377, 14.619], [-1.518, -0.001, 14.619], [-1.553, 2.686, 16.169], [-3.105, -0.003, 16.725], [-4.656, 2.69, 17.224], [-2.294, 3.99, 18.81], [-0.054, 2.698, 18.807], [-2.295, 1.399, 18.811], [-4.656, 2.692, 20.388], [-3.107, -0.004, 20.899], [-1.554, 2.688, 21.428], [-3.915, -1.403, 23.007], [-1.5, -0.004, 23.013], [-3.908, 1.386, 23.003], [-1.55, 2.684, 24.586], [-3.105, -0.016, 25.13], [-4.646, 2.682, 25.649]]}}], "notes_on_the_results": {"notes": ["the search could add or remove atoms at the chemical potentials given, as if from a reservoir, and the interface energy includes what that gained; had the two crystals been their only source, with pure elements left over, the same cells would give 2.05 J/m², or less if those elements reacted in turn"]}, "run_times": ["structure search with the learned potential PET-MAD (81 atoms): 639 s on 16 vCPUs (AMD EPYC).", "r²SCAN relaxation in our DFT code (81 atoms): 197 s on 16 vCPUs (Intel Xeon).", "r²SCAN single point in our DFT code (81 atoms): 424 s on 16 vCPUs (Intel Xeon)."]}